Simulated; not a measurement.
{"formula": "MnF4", "space_group": "P4_2/mnm", "property": "relaxed structure and formation energy", "method": {"name": "r²SCAN+U+rVV10 (U = 1.7 eV on Mn)", "program": "dft", "known_error": "On oxides and halides with a U in our tests, it missed measured formation enthalpies by 0.03 eV per atom and volumes by 2% on average; but in 131 F-rich crystals, r²SCAN+rVV10, mostly without a U, made every volume smaller than the measured one, by 6% on average. Its competing phases and elements may have used any of our builds. Put on one zero, their energies agreed within 0.13 meV per atom in nine of ten, but about one magnetic run in fifty ended in another state."}, "notes": ["The hull is built from a list of measured and predicted phases of these elements, in the same method. Most of those were relaxed by a learned potential and then loosely by DFT, which in a few left the potential's cell as it was.", "The energies of the metals with a U, and of O₂, F₂ and Cl₂, each have a shift that is fitted to measured formation enthalpies.", "In our tests on fluorides of Cr and Co, the method favoured the metal's higher valence by about 0.2 eV per metal atom, which bears on the energy above the hull.", "A label such as F1 counts that element's sites, in the structure's order.", "The formation energy is relative to Mn's fitted energy and F₂'s fitted energy.", "Its gap is called direct or indirect in the zone of the magnetic cell, which is twice as large as the crystal's primitive cell and folds its bands.", "In our tests on five chlorides and bromides, the gap in r²SCAN with a U was up to 1.5 eV too narrow. We have tested no fluoride, whose gap may be several eV too narrow.", "r²SCAN+U+rVV10 can choose the wrong magnetic order, or give one to a crystal that really has none."], "caution": "Some of these results are doubtful; see the notes after them.", "values": {"formation_energy_eV_per_atom": -2.399, "energy_above_hull_meV_per_atom": 36, "band_gap_eV": 2.18, "gap_is_direct": true, "least_direct_gap_eV": 2.18, "density_g_per_cm3": 3.73, "volume_Å3_per_atom": 11.65, "magnetic_order": "antiferromagnetic", "kind_of_order_is_decided_in_this_method": true, "net_moment_μB_per_formula_unit": 0.0, "dimensions_of_bonding": 1, "is_polar": false, "nearest_neighbours_Å": {"Mn–F": 1.71}, "neighbours": {"Mn": "6 F (2 at 1.71, 2 at 1.86 and 2 at 1.92 Å) [MnF₆ octahedron, uneven bonds, angles 76 to 97°]", "F1": "2 Mn at 1.92 Å (104° apart)", "F2": "2 Mn at 1.86 Å (173° apart)", "F3": "1 Mn at 1.71 Å"}, "shortest_distances_of_other_pairs_Å": {"Mn–Mn": 3.01}, "lowest_mixture_of_other_formulas": [{"formula": "Mn2F7", "space_group": "P2_1", "share_of_atoms": 0.6, "formation_energy_eV_per_atom": -2.558, "structure_is_from": "the Materials Project"}, {"formula": "MnF5", "space_group": "Pbcm", "share_of_atoms": 0.4, "formation_energy_eV_per_atom": -1.971, "structure_is_by_analogy": true}], "energy_above_that_mixture_meV_per_atom": -76}, "measured": ["Measured on MnF4 (phase not stated): formation enthalpy -1108 kJ/mol (298 K)."], "structure": {"cell": {"a": 7.931, "c": 3.704}, "sites": [["Mn", "4f", 0.1343, 0.1343, 0], ["F", "4g", 0.1058, 0.8942, 0], ["F", "4g", 0.3757, 0.6243, 0], ["F", "8i", 0.122, 0.349, 0]], "relaxed_in": "r²SCAN+U+rVV10 (U = 1.7 eV on Mn)", "before_relaxation": {"source": "a guess, made by putting other elements into another crystal's structure, and relaxing or resizing it with learned potentials", "space_group": "P4_2/mnm", "cell": {"a": 8.304, "c": 3.701}, "sites": [["Mn", "4f", 0.1279, 0.1279, 0], ["F", "4g", 0.1022, 0.8978, 0], ["F", "4g", 0.3825, 0.6175, 0], ["F", "8i", 0.1165, 0.3339, 0]]}}, "notes_on_the_results": {"notes": ["DFT reaches this structure both by itself and after a learned potential has taken the relaxation's first steps. No distortion of lower symmetry was looked for, except any that an order of spins or orbitals brings, so the crystal may be unstable against one.", "Through its 6 F, Mn shares an edge with 1 Mn, and corners with 2 Mn (Mn–F–Mn 173°).", "The strongest bonds, judged by their lengths, form chains, and the shortest contact between those is F–F at 2.86 Å.", "The crystal lies 36 meV per atom above another structure of this formula, one from the Materials Project in space group I4_1/a. That structure has a formation energy of −2.435 eV per atom and 11.4 Å³ per atom, and is listed with 40 atoms in its primitive cell. On its own mesh of k-points, that structure's gap is 2.6 eV in r²SCAN+U+rVV10 (a full calculation may find another magnetic order, and a gap that differs by about 1 eV). The Materials Project or the COD lists a sample in that space group.", "In rougher runs, whose k-points may differ, another magnetic order lies only 2.3 meV per Mn above the one that is given, and has a gap in r²SCAN+U+rVV10 that is about 0.8 eV narrower.", "Occupations of the d shells' natural orbitals, out of 1 for each spin, with U = 1.7 eV on Mn: Mn, majority 0.99 × 3, 0.42, 0.35 and minority 0.31, 0.25, 0.18, 0.15, 0.14."]}, "run_times": {"relaxation_and_ground_state": ["The learned potential PET-OMat, first guess at the structure, which DFT may not use (20 atoms): 8 s on 4 vCPUs (Intel Xeon).", "r²SCAN+U+rVV10 single point, 10 runs (20 atoms): from 8 s (54 k-points, light settings) to 22 s (54 k-points, spin-polarised, light settings) on 4 vCPUs (AMD EPYC), summing to 2.4 min.", "r²SCAN+U+rVV10 single point, 8 runs (40 atoms, spin-polarised, light settings): from 8 s to 15 s (both of those: 3×3×3 k-mesh) on 16 vCPUs (AMD EPYC), summing to 90 s.", "r²SCAN+U+rVV10 relaxation, 8 runs (spin-polarised): from 9 s (20 atoms, 54 k-points, 2 steps) to 36 s (20 atoms, 192 k-points, 5 steps) on 16 vCPUs (AMD EPYC), summing to 2.6 min.", "r²SCAN+U+rVV10 single point with band energies, 2 runs (40 atoms, 96 k-points, spin-polarised): 26 s (bands at 3 k-points) and 49 s (bands at 31 k-points) on 16 vCPUs (AMD EPYC).", "Together these used 97 vCPU-minutes."]}}